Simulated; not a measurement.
{"formula": "ZnGaCl4", "space_group": "P-1", "property": "relaxed structure and formation energy", "method": {"name": "r²SCAN+rVV10", "program": "dft", "known_error": "On layered crystals in our tests, it missed measured formation enthalpies by 0.08 eV per atom and volumes by 1.9% on average. Its competing phases and elements may have used any of our builds. Put on one zero, their energies agreed within 0.13 meV per atom in nine of ten, but about one magnetic run in fifty ended in another state."}, "notes": ["A learned potential took the relaxation's first steps, and DFT finished it. No distortion of lower symmetry was looked for, except any that an order of spins or orbitals brings, so the crystal may be unstable against one.", "The hull is built from a list of measured and predicted phases of these elements, in the same method. Most of those were relaxed by a learned potential and then loosely by DFT, which in a few left the potential's cell as it was.", "A label such as Cl1 counts that element's sites, in the structure's order.", "The formation energy is relative to hcp Zn, α-Ga and Cl₂ molecules.", "Our list of phases has no other structure of this formula, so none was compared.", "The gap of a halide in r²SCAN+rVV10 is typically 25 to 35% too narrow, by our tests."], "structure": {"cell": {"a": 6.47, "b": 6.497, "c": 8.778, "alpha": 98.1, "beta": 96.71, "gamma": 120.11}, "sites": [["Zn", "2i", 0.0468, 0.0464, 0.1373], ["Ga", "2i", 0.2606, 0.5904, 0.7811], ["Cl", "2i", 0.0535, 0.3842, 0.3167], ["Cl", "2i", 0.1637, 0.2134, 0.6839], ["Cl", "2i", 0.3471, 0.6829, 0.0328], ["Cl", "2i", 0.4343, 0.1721, 0.3224]], "relaxed_in": "r²SCAN+rVV10", "before_relaxation": {"source": "a guess, made by putting other elements into another crystal's structure, and relaxing or resizing it with learned potentials", "space_group": "P-1", "cell": {"a": 6.614, "b": 6.62, "c": 9.257, "alpha": 98.16, "beta": 98.06, "gamma": 119.71}, "sites": [["Zn", "2i", 0.0465, 0.0459, 0.1315], ["Ga", "2i", 0.2594, 0.5885, 0.7901], ["Cl", "2i", 0.04, 0.3726, 0.307], ["Cl", "2i", 0.1426, 0.2107, 0.6963], ["Cl", "2i", 0.3494, 0.6828, 0.031], ["Cl", "2i", 0.442, 0.1933, 0.3085]]}}, "values": {"formation_energy_eV_per_atom": -1.261, "energy_above_hull_meV_per_atom": 80, "cohesive_energy_eV_per_atom": 2.92, "band_gap_eV": 3.66, "gap_is_direct": false, "least_direct_gap_eV": 3.79, "density_g_per_cm3": 2.98, "volume_Å3_per_atom": 25.69, "magnetic_order": "none", "dimensions_of_bonding": 2, "is_polar": false, "nearest_neighbours_Å": {"Ga–Cl": 2.13, "Zn–Zn": 2.33}, "neighbours": {"Zn": "1 Zn at 2.33 Å and 3 Cl (1 at 2.47 and 2 at 2.49 Å) [ZnCl₃, with angles of 85 and 86°]", "Ga": "4 Cl (1 at 2.13, 1 at 2.20 and 2 at 2.21 Å) [GaCl₄ tetrahedron, angles 106 to 113°]", "Cl1": "1 Ga at 2.21 Å and 1 Zn at 2.49 Å (Ga–Cl–Zn 109°)", "Cl2": "1 Ga at 2.21 Å and 1 Zn at 2.47 Å (Ga–Cl–Zn 109°)", "Cl3": "1 Ga at 2.13 Å", "Cl4": "1 Ga at 2.20 Å and 1 Zn at 2.49 Å (Ga–Cl–Zn 107°)"}, "shortest_distances_of_other_pairs_Å": {"Zn–Ga": 3.78}, "lowest_mixture_of_other_formulas": [{"formula": "GaCl2", "space_group": "C2/m", "share_of_atoms": 0.5, "formation_energy_eV_per_atom": -1.258, "structure_is_by_analogy": true}, {"formula": "ZnCl2", "space_group": "P4_2/nmc", "share_of_atoms": 0.5, "formation_energy_eV_per_atom": -1.424, "structure_is_from": "the Materials Project"}], "energy_above_that_mixture_meV_per_atom": 80}, "notes_on_the_results": {"notes": ["Through its 3 Cl, Zn shares corners with 3 Ga. Through its 4 Cl, Ga shares corners with 3 Zn.", "The strongest bonds, judged by their lengths, form layers, and the shortest contact between those is Cl–Cl at 3.55 Å.", "The GaCl₂ in the mixture lies 30 meV per atom below a measured form, which is in space group Pnna (COD 2107309).", "No moments survive from a start with parallel spins.", "The band gap is indirect, from a point near k = (0.36, 0.1, −0.66) to the zone-boundary point k = (0, 0, 0.5). The least direct gap lies at the zone-boundary point k = (0, 0, 0.5). Here k is in the reciprocal axes of the conventional cell."]}, "run_times": {"relaxation_and_ground_state": ["The learned potential PET-MAD, first guess at the structure, which DFT may not use (12 atoms): 10 s on 4 vCPUs (AMD EPYC).", "r²SCAN+rVV10 single point (12 atoms, 32 k-points, spin-polarised): 10 s on 16 vCPUs (Intel Xeon).", "r²SCAN+rVV10 relaxation, 2 runs (12 atoms): 15 s (32 k-points, 8 steps) and 15 s (144 k-points, 2 steps) on 16 vCPUs (Intel Xeon).", "r²SCAN+rVV10 single point with band energies, 2 runs (12 atoms, 32 k-points): 8 s (bands at 45 k-points) and 14 s (bands at 145 k-points) on 16 vCPUs (Intel Xeon).", "r²SCAN+rVV10 single point with band energies (12 atoms, 32 k-points, bands at 15 k-points): 16 s on 4 vCPUs (Intel Xeon).", "Together these used 18 vCPU-minutes."]}}